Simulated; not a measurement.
{"formula": "C16H26Cl2N4O4Pt", "space_group": "P-1", "property": "orbital make-up of the electronic states", "method": {"name": "r²SCAN+rVV10, with Löwdin's projections of the states", "program": "our DFT code", "known_error": "In our tests on 61 crystals, our DFT code and VASP agreed within 0.05 eV on a centre and 1 point on a share nine times in ten, but another choice of orbitals often changes a share by 10 to 60% of itself, and typically moves a centre by 0.1 eV, or by 0.3 for an early metal's d and 0.7 for a metal's p."}, "notes": ["Our DFT code projects the states on free atoms' orbitals, made orthogonal by Löwdin's method, and our own script averages over energy, so counts and shares are approximate.", "A shell's centre is the mean energy of the middle 80% of its filled states, over all its element's atoms, and its marks are the means around their 10% and 90% points. Its count includes its share of the bonds, so a formally empty shell has one too.", "What a shell has below the lowest energy that is counted, as in the 2s bands of N, O and F, is left out, so its count can be short.", "Energies are from the valence-band top, and states are counted down to −12 eV. A shell may have gaps between its marks, so its centre is a mean and needn't be a level. Weight in a distant band can pull a mark far out, and the centre too.", "The shares of the highest filled and the lowest empty state are means over any states that are degenerate with them. Those within 0.3 eV can differ, since a flatter band nearby can outweigh that state.", "The rest of the states lies in shells that aren't named, such as most elements' outer s, or in no orbital, as between the atoms. Most metals' empty p shells aren't projected on, so their neighbours' counts and shares take in part of that weight.", "These states are calculated without spin–orbit coupling, which would split Pt 5d."], "caution": "The crystal's structure or ground state is in some doubt; see the notes after the results.", "structure": {"cell": {"a": 7.626, "b": 8.04, "c": 9.47, "alpha": 65.75, "beta": 86.67, "gamma": 65.4}, "sites": [["N", "2i", 0.012, 0.2666, 0.9135], ["N", "2i", 0.2856, 0.8062, 0.0646], ["H", "2i", -0.0029, 0.3947, 0.4043], ["H", "2i", 0.0486, 0.3579, 0.1639], ["H", "2i", 0.1744, 0.1492, 0.4477], ["H", "2i", 0.2353, 0.5072, 0.4361], ["H", "2i", 0.2861, 0.1387, 0.9526], ["H", "2i", 0.2584, 0.2912, 0.6017], ["H", "2i", 0.2518, 0.7076, 0.6188], ["H", "2i", 0.3032, 0.2599, 0.2028], ["H", "2i", 0.3771, 0.4807, 0.882], ["H", "2i", 0.4172, 0.8312, 0.4137], ["H", "2i", 0.4448, 0.4921, 0.6156], ["H", "2i", 0.4526, 0.6742, 0.84], ["H", "2i", 0.4689, 0.8815, 0.565], ["Pt", "1a", 0, 0, 0], ["C", "2i", 0.1476, 0.3081, 0.3931], ["C", "2i", 0.1533, 0.5734, 0.1397], ["C", "2i", 0.1653, 0.366, 0.2182], ["C", "2i", 0.2823, 0.344, 0.479], ["C", "2i", 0.3241, 0.6132, 0.1278], ["C", "2i", 0.4105, 0.6226, 0.6407], ["C", "2i", 0.4723, 0.5463, 0.8156], ["C", "2i", 0.5014, 0.241, 0.4694], ["O", "2i", 0.1826, 0.2824, 0.9028], ["O", "2i", 0.4098, 0.8789, 0.0408], ["Cl", "2i", 0.0181, 0.0072, 0.7513]], "relaxed_in": "r²SCAN+rVV10", "starting_structure": "a measured one from the Crystallography Open Database"}, "values": {"filled_shells": {"N 2p": {"electrons_per_atom": 3.0, "centre_eV": -6.59, "lower_mark_eV": -9.9, "upper_mark_eV": -1.4}, "H 1s": {"electrons_per_atom": 0.7, "centre_eV": -4.99, "lower_mark_eV": -9.7, "upper_mark_eV": -2.2}, "Pt 5d": {"electrons_per_atom": 7.9, "centre_eV": -4.48, "lower_mark_eV": -8.2, "upper_mark_eV": -1.8}, "C 2p": {"electrons_per_atom": 2.9, "centre_eV": -4.82, "lower_mark_eV": -9.0, "upper_mark_eV": -2.1}, "O 2p": {"electrons_per_atom": 4.5, "centre_eV": -4.48, "lower_mark_eV": -9.2, "upper_mark_eV": -0.5}, "Cl 3p": {"electrons_per_atom": 5.4, "centre_eV": -2.38, "lower_mark_eV": -5.1, "upper_mark_eV": -1.3}}, "shares_within_0.3_eV_of_the_valence_band_top_percent": {"O 2p": 44, "C 2p": 25, "N 2p": 24, "Pt 5d": 3, "H 1s": 2, "Cl 3p": 1, "the rest": 1}, "shares_within_0.3_eV_of_the_conduction_band_bottom_percent": {"Cl 3p": 39, "Pt 5d": 35, "N 2p": 9, "O 2p": 3, "C 2p": 2, "H 1s": 1, "the rest": 11}, "shares_of_the_highest_filled_state_percent": {"O 2p": 40, "C 2p": 26, "N 2p": 24, "Pt 5d": 5, "H 1s": 2, "Cl 3p": 1, "the rest": 1}, "shares_of_the_lowest_empty_state_percent": {"Cl 3p": 40, "Pt 5d": 36, "N 2p": 7, "O 2p": 3, "C 2p": 1, "H 1s": 1, "the rest": 11}}, "ground_state": {"method": "r²SCAN+rVV10", "program": "our DFT code", "energy_above_hull_meV_per_atom": 294, "magnetic_order": "none"}, "notes_on_the_results": {"notes": ["The remaining notes are on the crystal's structure and ground state.", "In our tests on crystals of molecules, so narrow a gap in r²SCAN+rVV10 was typically 25 to 40% narrower than HSE06's."]}, "run_times": {"this_property": ["Our DFT code, r²SCAN+rVV10 single point with density of states (53 atoms, 48 k-points, 504-point k-mesh for the density of states): 81 s on 16 vCPUs (AMD EPYC)."]}}